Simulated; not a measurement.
{"formula": "YHfRhIr", "space_group": "F-43m", "property": "orbital make-up of the electronic states", "method": {"name": "r²SCAN, with Löwdin's projections of the states", "program": "our DFT code", "known_error": "In our tests on 61 crystals, our DFT code and VASP agreed within 0.05 eV on a centre and 1 point on a share nine times in ten, but another choice of orbitals often changes a share by 10 to 60% of itself, and typically moves a centre by 0.1 eV, or by 0.3 for an early metal's d and 0.7 for a metal's p."}, "notes": ["Our DFT code projects the states on free atoms' orbitals, made orthogonal by Löwdin's method, and our own script averages over energy, so counts and shares are approximate.", "A shell's centre is the mean energy of the middle 80% of its filled states, over all its element's atoms, and its marks are the means around their 10% and 90% points. Its count includes its share of the bonds, so a formally empty shell has one too.", "Energies are from the Fermi level, and states are counted down to −12 eV, or −17 for Y 4d and Hf 5d. A shell may have gaps between its marks, so its centre is a mean and needn't be a level. Weight in a distant band can pull a mark far out, and the centre too.", "Densities of states are of both spins, and are converged to about 5%, except beside narrow peaks and in dips. Those at the Fermi level are averaged over about 0.1 eV, so beside a steep edge they take in its tail.", "The rest of the states lies in shells that aren't named, such as most elements' outer s, or in no orbital, as between the atoms. Most metals' empty p shells aren't projected on, so their neighbours' counts and shares take in part of that weight.", "The d shell of Y is wide enough to take in part of the neighbours' states, so its weight in the filled states and at the Fermi level can be too high.", "These states are calculated without spin–orbit coupling, which would split Hf 5d and Ir 5d."], "structure": {"cell": {"a": 6.666}, "sites": [["Y", "4a", 0, 0, 0], ["Hf", "4b", 0.5, 0.5, 0.5], ["Rh", "4c", 0.25, 0.25, 0.25], ["Ir", "4d", 0.75, 0.75, 0.75]], "relaxed_in": "r²SCAN", "starting_structure": "a calculated one from the Alexandria database"}, "values": {"filled_shells": {"Y 4d": {"electrons_per_atom": 2.2, "centre_eV": -3.34, "lower_mark_eV": -5.1, "upper_mark_eV": -1.1}, "Hf 5d": {"electrons_per_atom": 2.7, "centre_eV": -3.17, "lower_mark_eV": -4.8, "upper_mark_eV": -0.9}, "Rh 4d": {"electrons_per_atom": 8.4, "centre_eV": -2.89, "lower_mark_eV": -4.4, "upper_mark_eV": -1.4}, "Ir 5d": {"electrons_per_atom": 8.0, "centre_eV": -3.29, "lower_mark_eV": -4.5, "upper_mark_eV": -1.8}}, "states_at_the_fermi_level_per_eV_per_atom": 0.6, "mean_states_per_eV_per_atom_in_ranges_from_the_fermi_level": {"−1.5 to 0 eV": 0.39, "−0.3 to 0 eV": 0.59, "0 to 0.3 eV": 0.63, "0 to 1.5 eV": 0.85}, "shares_at_the_fermi_level_percent": {"Rh 4d": 26, "Hf 5d": 26, "Ir 5d": 16, "Y 4d": 14, "the rest": 18}, "states_at_the_fermi_level_per_eV_per_atom_of_its_element": {"Y 4d": 0.34, "Hf 5d": 0.62, "Rh 4d": 0.62, "Ir 5d": 0.4}}, "ground_state": {"method": "r²SCAN", "program": "our DFT code", "energy_above_hull_meV_per_atom": 87, "magnetic_order": "none"}, "notes_on_the_results": {"notes": ["Within 1.5 eV of the Fermi level the density of states, per eV and atom and averaged over about 0.1 eV, is highest (1.15) at +1.30 eV. Within 1.5 eV of the Fermi level it is lowest (0.22) at −0.80 eV."]}, "run_times": {"this_property": ["Our DFT code, r²SCAN single point with density of states (4 atoms, 9×9×9 k-mesh, 17×17×17 k-mesh for the density of states): 23 s on 4 vCPUs (AMD EPYC)."]}}